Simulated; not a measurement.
{"formula": "RbNa3SnO4", "space_group": "I4_1/a", "property": "band gap", "method": {"name": "HSE06, without phonons or spin–orbit coupling, but for the values that name the coupling", "program": "dft", "known_error": "In our tests on 31 oxides and halides of Zn, Cd, Ga, In, Ge, Sn or Sb, HSE06's gap was nearly always narrower than the measured one, by 0.55 eV on average."}, "notes": ["The change that spin–orbit coupling makes to the gap is from HSE06 made self-consistent with it."], "structure": {"origin_choice": 2, "cell": {"a": 12.742, "c": 15.06}, "sites": [["Rb", "16f", 0.229, 0.0128, 0.4148], ["Na", "16f", 0.0034, 0.1132, 0.3199], ["Na", "16f", 0.0215, 0.0913, 0.0573], ["Na", "16f", 0.0307, 0.0895, 0.5643], ["Sn", "16f", 0.0371, 0.0743, 0.8047], ["O", "16f", 0.0396, 0.4006, 0.916], ["O", "16f", 0.0541, 0.4247, 0.6993], ["O", "16f", 0.0806, 0.4261, 0.1854], ["O", "16f", 0.0889, 0.4143, 0.451]], "relaxed_in": "r²SCAN", "starting_structure": "a measured one from the Crystallography Open Database"}, "values": {"band_gap_eV": 3.99, "gap_type": "direct", "valence_top_at": "Γ", "conduction_bottom_at": "Γ", "least_direct_gap_eV": 3.99, "band_gap_with_spin_orbit_eV": 3.97, "least_direct_gap_with_spin_orbit_eV": 3.97}, "ground_state": {"method": "r²SCAN", "program": "dft", "energy_above_hull_meV_per_atom": 8, "band_gap_eV": 2.95, "band_gap_with_spin_orbit_eV": 2.95, "magnetic_order": "none"}, "run_times": {"this_property": ["HSE06 single point with band energies, 2 runs (72 atoms, 4 k-points): 36 s (bands at 1 k-point) and 65 s (bands at 3 k-points) on 32 vCPUs (Intel Xeon).", "HSE06+SOC single point with band energies (72 atoms, 4 k-points, bands at 1 k-point): 6.3 min on 32 vCPUs (Intel Xeon).", "Together these used 4.2 vCPU-hours."]}}